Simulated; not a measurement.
{"formula": "SrCeVO4", "space_group": "I4mm", "property": "magnetic ground state among collinear orders", "method": {"name": "r²SCAN+U (U = 1 eV on Ce and 1 eV on V)", "program": "dft", "known_error": "On oxides and halides with a U in our tests, it told rightly whether a magnet has a net moment or is an antiferromagnet in 158 of 184, missed measured ordered moments by 0.3 μB on average, and gave an order to 10 of 11 that really have none."}, "notes": ["The moments are spins alone, and a site's is that within a sphere whose radius is about 0.4 of its atom's shortest bond.", "In our tests on oxides, the gap in r²SCAN with a U missed measured ones by 0.5 eV on average, and was about as often too wide as too narrow."], "caution": "Some of these results are doubtful; see the notes after them.", "structure": {"cell": {"a": 3.856, "c": 12.618}, "sites": [["Sr", "2a", 0, 0, 0], ["Ce", "2a", 0, 0, 0.2878], ["V", "2a", 0, 0, 0.6419], ["O", "2a", 0, 0, 0.469], ["O", "2a", 0, 0, 0.8091], ["O", "4b", 0, 0.5, 0.1479]], "relaxed_in": "r²SCAN+U (U = 1 eV on Ce and 1 eV on V)", "starting_structure": "a calculated one from the Alexandria database"}, "values": {"magnetic_order": "antiferromagnetic", "kind_of_order_is_decided_in_this_method": true, "net_moment_μB_per_formula_unit": 0.0, "site_moments_μB": {"Ce": [0.93, -0.93], "V": [1.41, -1.41]}, "list_of_orders": [{"order": "the ground state's order (spins opposed in all of the V–V pairs at 3.86 Å, all of the Ce–V pairs at 3.23 Å and none at 4.45 Å)", "energy_meV_per_magnetic_atom": -27}, {"order": "spins opposed in all of the V–V pairs at 3.86 Å, all of the Ce–V pairs at 3.23 Å and all at 4.45 Å", "energy_meV_per_magnetic_atom": -27}, {"order": "spins opposed in all of the V–V pairs at 3.86 Å, none of the Ce–V pairs at 3.23 Å and none at 4.45 Å", "energy_meV_per_magnetic_atom": -24}, {"order": "parallel spins", "energy_meV_per_magnetic_atom": 0}, {"order": "Ce opposed to V (spins opposed in none of the V–V pairs at 3.86 Å, all of the Ce–V pairs at 3.23 Å and all at 4.45 Å)", "energy_meV_per_magnetic_atom": 5.9}]}, "ground_state": {"method": "r²SCAN+U", "program": "dft", "energy_above_hull_meV_per_atom": 7}, "notes_on_the_results": {"notes": ["By their coarse meshes of k-points, the list's energies can be several meV off.", "The crystal lies 7 meV per atom above another structure of this formula, one built by analogy with a form of SrLaVO₄, in space group Aem2.", "V spins are opposed in all of the V–V pairs at 3.86 Å and in none at 5.45 Å. Ce spins are opposed in all of the Ce–Ce pairs at 3.86 Å and in none at 5.45 Å. The spins form alternating (110) layers, 2.7 Å apart. The pairs of V spins that O bridges at over 140° are V–O–V at 3.86 Å (175°), all opposed.", "This is the lowest state found from 13 collinear starts. The list's distances and energies, per Ce or V atom, are from rougher runs with fewer k-points, on the structure relaxed from parallel spins. With the two compared states relaxed and with the full k-points, this state lies 32 meV per Ce or V atom below parallel spins. The list leaves out further states, from −23 up. In the list, the states at 0 and +5.9 are metals.", "An order of the f orbitals strains the crystal by up to 0.4% and shifts atoms by up to 0.05 Å, which is averaged out in the structure that is given. Before that averaging, Ce has 9 O (1 at 2.29 and 8 at 2.58 to 2.83 Å).", "The electrons with a U may settle in several states, and this is the lowest that a search found in this cell. The orbitals with a U have less symmetry than the starting structure, and the atoms were free to follow. The moment on Ce is the spin alone, without the orbital moment, which opposes the spin and is usually larger. A run that starts from free atoms' orbitals, with high parallel spins, ends instead in a metal. That lies 53 meV per atom above the lowest state that a search of the orbitals finds, with both on a starting guess that a learned potential had relaxed and DFT hadn't."]}}